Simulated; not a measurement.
{"formula": "Bi6VO8(PO4)2", "space_group": "C2", "property": "relaxed structure and formation energy", "method": {"name": "r²SCAN+U (U = 1 eV on V)", "program": "dft", "known_error": "On oxides and halides with a U in our tests, it missed measured formation enthalpies by 0.03 eV per atom and volumes by 1% on average. Its competing phases and elements may have used one too. Put on one zero, their energies agreed within 0.13 meV per atom in nine of ten, but about one magnetic run in fifty ended in another state."}, "notes": ["A learned potential took the relaxation's first steps, and DFT finished it. No distortion of lower symmetry was looked for, except any that an order of spins or orbitals brings, so the crystal may be unstable against one.", "The values with spin–orbit coupling rest on a further run, with no atom moved and the spins started along c. All the others leave it out. In our tests on four compounds of Pb, formation energies lay 0.12 eV per atom below measured enthalpies on average without the coupling, and 0.03 below with it.", "The hull is built from a list of measured and predicted phases of these elements, in the same method. Most of those were relaxed by a learned potential and then loosely by DFT, which in a few left the potential's cell as it was.", "The energies of the metals with a U, and of O₂, F₂ and Cl₂, each have a shift that is fitted to measured formation enthalpies.", "A label such as Bi1 counts that element's sites, in the structure's order.", "Our list of phases has no other structure of this formula, so none was compared.", "Its gap is called direct or indirect in the zone of the magnetic cell, which is twice as large as the crystal's primitive cell and folds its bands.", "In our tests on six oxides and oxyhalides of Ti or V with one d electron, the gap in r²SCAN with a U was 0.1 to 0.7 eV too narrow in three, but about 0.8 too wide in the three whose measured gaps are only 0.1 to 0.2 eV.", "r²SCAN+U can choose the wrong magnetic order, or give one to a crystal that really has none.", "A U can give moments to a compound with one d electron that really has none, as it does the metal SrVO₃, and VO₂, whose ions really pair."], "caution": "Some of these results are doubtful; see the notes after them.", "structure": {"cell": {"a": 15.121, "b": 5.393, "c": 11.253, "beta": 132.34}, "sites": [["Bi", "4c", 0.0102, 0, 0.3451], ["Bi", "4c", 0.1661, 0.4983, 0.6736], ["Bi", "4c", 0.1751, 0.5358, 0.0138], ["V", "2a", 0, 0.9753, 0], ["P", "4c", 0.1289, 0.4609, 0.2722], ["O", "2b", 0, 0.2413, 0.5], ["O", "2b", 0, 0.7492, 0.5], ["O", "4c", 0.0508, 0.6893, 0.1688], ["O", "4c", 0.0601, 0.2235, 0.167], ["O", "4c", 0.136, 0.4404, 0.4134], ["O", "4c", 0.1398, 0.9291, 0.0545], ["O", "4c", 0.1501, 0.2359, 0.8211], ["O", "4c", 0.1524, 0.7392, 0.8252], ["O", "4c", 0.2497, 0.4742, 0.3164]], "relaxed_in": "r²SCAN+U (U = 1 eV on V)", "before_relaxation": {"source": "a guess, made by putting other elements into another crystal's structure, and relaxing or resizing it with learned potentials", "space_group": "C2", "cell": {"a": 15.382, "b": 5.419, "c": 11.259, "beta": 132.3}, "sites": [["Bi", "4c", 0.0067, 0, 0.3421], ["Bi", "4c", 0.1654, 0.4972, 0.6726], ["Bi", "4c", 0.1782, 0.5216, 0.017], ["V", "2a", 0, 0.9405, 0], ["P", "4c", 0.1179, 0.4325, 0.2607], ["O", "2b", 0, 0.2415, 0.5], ["O", "2b", 0, 0.751, 0.5], ["O", "4c", 0.0418, 0.6619, 0.1605], ["O", "4c", 0.0465, 0.1996, 0.1564], ["O", "4c", 0.128, 0.4128, 0.4042], ["O", "4c", 0.1435, 0.9106, 0.0678], ["O", "4c", 0.1519, 0.2299, 0.8201], ["O", "4c", 0.1546, 0.7346, 0.8269], ["O", "4c", 0.2344, 0.4434, 0.2999]]}}, "values": {"formation_energy_eV_per_atom": -1.934, "energy_above_hull_meV_per_atom": 0, "band_gap_eV": 2.09, "gap_is_direct": false, "least_direct_gap_eV": 2.13, "density_g_per_cm3": 7.95, "volume_Å3_per_atom": 13.57, "magnetic_order": "antiferromagnetic", "kind_of_order_is_decided_in_this_method": true, "net_moment_μB_per_formula_unit": 0.0, "formation_energy_with_spin_orbit_eV_per_atom": -1.817, "band_gap_with_spin_orbit_eV": 2.0, "dimensions_of_bonding": 3, "is_polar": true, "nearest_neighbours_Å": {"P–O": 1.52, "V–O": 1.78, "Bi–O": 2.2}, "neighbours": {"Bi1": "8 O (4 at 2.21 to 2.31 and 4 at 2.81 to 3.01 Å) [2 more O at 3.37 to 3.43 Å]", "Bi2 and Bi3": "7 O at 2.20 to 2.83 Å [1 more O at 3.07 to 3.14 Å]", "V": "6 O (2 at 1.78, 2 at 1.96 and 2 at 2.15 Å) [VO₆ octahedron, uneven bonds, angles 81 to 96°]", "P": "4 O at 1.52 to 1.57 Å", "O1, O2, O7 and O8": "4 Bi at 2.20 to 2.52 Å", "O3": "1 P at 1.55 Å, 1 V at 2.15 Å (P–O–V 151°) and 2 Bi at 2.67 and 2.96 Å", "O4": "1 P at 1.57 Å, 1 V at 1.96 Å (P–O–V 157°) and 1 Bi at 2.84 Å", "O5": "1 P at 1.52 Å and 2 Bi at 2.66 and 2.81 Å", "O6": "1 V at 1.78 Å and 2 Bi at 2.31 and 2.45 Å", "O9": "1 P at 1.54 Å and 4 Bi at 2.79 to 3.07 Å"}, "shortest_distances_of_other_pairs_Å": {"Bi–V": 3.48, "Bi–Bi": 3.6}, "lowest_mixture_of_other_formulas": [{"formula": "Bi3O3(PO4)", "space_group": "C2/m", "share_of_atoms": 0.391, "formation_energy_eV_per_atom": -1.83, "structure_is_by_analogy": true}, {"formula": "Bi6V3O16", "space_group": "Pnma", "share_of_atoms": 0.333, "formation_energy_eV_per_atom": -1.861, "structure_is_from": "the Materials Project"}, {"formula": "BiPO4", "space_group": "P2_1/c", "share_of_atoms": 0.267, "formation_energy_eV_per_atom": -2.187, "structure_is_from": "the Materials Project"}, {"formula": "Bi", "share_of_atoms": 0.009}], "energy_above_that_mixture_meV_per_atom": -14}, "notes_on_the_results": {"notes": ["Through its 8 O, Bi1 shares edges with 7 Bi, 1 V and 1 P, and corners with 2 Bi and 2 P. Through its 7 O, Bi2 shares edges with 8 Bi, and corners with 1 V and 2 P. Through its 7 O, Bi3 shares edges with 7 Bi and 1 V, and corners with 2 Bi and 2 P. Through its 6 O, V shares edges with 4 Bi, and corners with 2 Bi and 4 P. Through its 4 O, P shares an edge with 1 Bi, and corners with 6 Bi and 2 V.", "The formation energy is relative to rhombohedral Bi, V's fitted energy, black P (measured enthalpies usually start from red P or else from white P, which lies higher) and O₂'s fitted energy.", "Occupations of the d shells' natural orbitals, out of 1 for each spin, with U = 1 eV on V: V, majority 0.99, 0.36, 0.28 × 2, 0.21 and minority 0.32, 0.22, 0.21, 0.20, 0.09.", "The electrons with a U may settle in several states, and this is the lowest that a search found in this cell."]}, "run_times": {"relaxation_and_ground_state": ["The learned potential PET-OMat, first guess at the structure, which DFT may not use (25 atoms): 11 s on 4 vCPUs (AMD EPYC).", "r²SCAN+U single point, 4 runs (25 atoms, 24 k-points): from 15 s (light settings) to 40 s (spin-polarised) on 4 vCPUs (AMD EPYC), summing to 2.1 min.", "r²SCAN+U single point, 8 runs (spin-polarised): from 15 s (50 atoms, 12 k-points, light settings) to 2.8 min (50 atoms, 72 k-points) on 16 vCPUs (AMD EPYC), summing to 5.8 min.", "r²SCAN+U search for the lowest filling of the orbitals (25 atoms, 12 k-points, spin-polarised, light settings): 25 s on 4 vCPUs (AMD EPYC).", "r²SCAN+U search for the lowest filling of the orbitals (50 atoms, 6 k-points, spin-polarised, light settings): 34 s on 16 vCPUs (AMD EPYC).", "r²SCAN+U relaxation (25 atoms, 24 k-points, spin-polarised, 10 steps): 45 s on 16 vCPUs (AMD EPYC).", "r²SCAN+U single point with band energies, 3 runs (50 atoms, spin-polarised): from 73 s (12 k-points, bands at 14 k-points) to 5.8 min (72 k-points, bands at 76 k-points) on 16 vCPUs (AMD EPYC), summing to 11 min.", "r²SCAN+U+SOC single point with band energies (50 atoms, 12 k-points, bands at 14 k-points): 7.2 min on 32 vCPUs (AMD EPYC).", "Together these used 8.9 vCPU-hours."]}}